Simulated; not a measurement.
{"formula": "CaPt2", "space_group": "P6_3/mmc", "property": "dilute substitutional solute", "of": {"solute": "Ga"}, "method": {"name": "r²SCAN supercell, relaxed in a fixed cell and corrected for its strain", "program": "dft", "known_error": "In pure non-magnetic metals, plain r²SCAN missed 22 measured heats of solution by 0.13 eV on average and up to 0.5, 32 changes of volume by 0.6 Å³ and up to 3.8, with transition metals' the worst, and 18 bindings with a vacancy by 0.07 eV and up to 0.2, and all three heats at saturation were 0.3 to 0.7 eV too high; no compound was checked."}, "notes": ["One atom of Ga took the place of one of Pt or Ca in a supercell of 48 atoms that repeats every 10.4 Å, and the atoms were relaxed in the fixed cell. Each of three unlike sites was calculated.", "An element's sites are numbered in the order in which the structure lists them.", "The values leave out spin–orbit coupling.", "The remaining notes are on the crystal's structure and ground state.", "A real form can lie above another if it is made at high pressure or temperature. DFT can also misrank two forms, as r²SCAN puts rutile above anatase, and hcp Co above bcc."], "structure": {"cell": {"a": 5.396, "c": 8.921}, "sites": [["Ca", "4f", "1/3", "2/3", 0.0651], ["Pt", "2a", 0, 0, 0], ["Pt", "6h", 0.8312, 0.6624, 0.25]], "relaxed_in": "r²SCAN", "starting_structure": "a calculated one from the Materials Project"}, "values": {"replaces": "Pt", "site": ["Pt", "2a", 0, 0, 0], "heat_of_solution_from_its_element_eV": -1.03, "chemical_potential_of_the_replaced_atom_for_that_heat_from_its_element_eV": -0.75, "heat_of_solution_at_saturation_eV": 0.24, "change_of_volume_Å3_per_solute_atom": -0.3}, "ground_state": {"method": "r²SCAN", "program": "dft", "energy_above_hull_meV_per_atom": 62, "magnetic_order": "none"}, "notes_on_the_results": {"notes": ["Its heat of solution on Pt1 is −1.03 eV, counted from α-Ga (space group Cmce), so dissolving it gives off heat. That is for the growth of the host that favours the solute most, with a chemical potential, counted from the element at 0 K, of −0.75 eV for Pt, in equilibrium with solid Ca₂Pt₃ from Alexandria. The heat would be −0.96 eV on Pt2 and 0.09 eV on Ca, in the growth that favours each. So those differences needn't be site preferences. The Ga prefers the site of Pt1 to that of Ca by 1.79 eV where the host is grown poorest in Pt, and the site of Pt1 to that of Ca by 0.78 eV where it is poorest in Ca. At saturation the heat on Pt1 is 0.24 eV, with chemical potentials, counted from the elements at 0 K, of −1.17 eV for Ga and −0.65 eV for Pt, in equilibrium with solid Ca₂Pt₃Ga from Alexandria. That heat depends on how stable solid Ca₂Pt₃Ga really is, for which only a predicted structure was used. The higher the heat at saturation, the less dissolves.", "With the Ga on Pt1, relaxing moves the nearest atoms: 6 Pt by 0.13 Å inwards; 6 Ca by 0.07 Å outwards. The Ga stays on the site, and as nearest neighbours has 6 Pt at 2.60 Å and 6 Ca at 3.24 Å. By the cell's stress and the host's bulk modulus, each atom of Ga would shrink the crystal by 0.3 Å³, or 2% of a mean atom's volume. This state has no moments, and no run started with one on the solute.", "On Pt2 the Ga would change the volume by −0.6 Å³, and has 6 Pt at 2.57 to 2.70 Å and 4 Ca at 3.23 Å. On Ca it would change the volume by −3.0 Å³, ends 0.61 Å off the site, and has 6 Pt at 2.69 to 3.14 Å and 3 Ca at 3.10 Å.", "No site between the atoms was calculated. Each cell was relaxed again after the Ga had been pushed 0.3 Å off its place, so that no symmetry could hold it. That gained no more than 0.02 eV. A lower form may still have been missed. Zero-point motion and the entropy of vibrations are left out.", "The remaining notes are on the crystal's structure and ground state.", "The crystal lies 62 meV per atom above another structure of this formula, one from the Materials Project in space group Fd-3m."]}, "run_times": {"this_property": ["Choice of a supercell: 2 s on 16 vCPUs (AMD EPYC).", "r²SCAN single point, 3 runs (12 atoms, 756 k-points): 55 s to 1.8 min each on 4 vCPUs (Intel Xeon), summing to 3.6 min.", "r²SCAN single point, 6 runs (48 atoms): from 34 s (3×3×3 k-mesh, spin-polarised) to 5.3 min (189 k-points) on 16 vCPUs, summing to 12 min.", "r²SCAN relaxation in a fixed cell, 9 runs (48 atoms, 3×3×3 k-mesh): from 21 s (4 steps) to 2.1 min (6 steps) on 16 vCPUs, summing to 9.8 min.", "Together these used 6.1 vCPU-hours.", "Its runs, timed or not, include those on the perfect crystal, but not any shared ones behind its elements' energies and its competing phases."]}}